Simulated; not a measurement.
{"formula": "Li2GeF6", "space_group": "P4_2/mnm", "property": "band gap", "method": {"name": "HSE06, without phonons or spin–orbit coupling, but for the values that name the coupling", "program": "dft"}, "structure": {"cell": {"a": 4.558, "c": 8.756}, "sites": [["Li", "4e", 0, 0, 0.3384], ["Ge", "2a", 0, 0, 0], ["F", "4f", 0.2805, 0.2805, 0], ["F", "8j", 0.3096, 0.3096, 0.3493]], "relaxed_in": "r²SCAN", "starting_structure": "a calculated one from the Materials Project"}, "values": {"band_gap_eV": 8.81, "gap_type": "direct", "valence_top_at": "Γ", "conduction_bottom_at": "Γ", "least_direct_gap_eV": 8.81, "band_gap_with_spin_orbit_eV": 8.81}, "ground_state": {"method": "r²SCAN", "program": "dft", "energy_above_hull_meV_per_atom": 0, "band_gap_eV": 7.25, "magnetic_order": "none"}, "notes_on_the_results": {"notes": ["Spin–orbit coupling doesn't change the gap in r²SCAN on this structure, and so is taken not to change HSE06's."], "on_the_method": {"known_error": "In our tests on 19 halides to which it gave over 6 eV, HSE06 was 2 eV narrower than the measured gap on average."}}, "run_times": {"this_property": ["HSE06 single point with band energies (18 atoms, 32 k-points, bands at 1 k-point): 10 s on 16 vCPUs (AMD EPYC).", "r²SCAN+SOC single point with band energies (18 atoms, 75 k-points, with a search for the band edges over many further k-points): 5 s on 16 vCPUs (AMD EPYC).", "Together these used 4.0 vCPU-minutes.", "Of these, the runs added for a study of the band edges with spin–orbit coupling (methods run: r²SCAN+SOC) used 80 vCPU-seconds.", "A calculation may also rest on runs that weren't added for it."]}}